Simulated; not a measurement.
{"formula": "Ba2CaMoO6", "space_group": "Fm-3m", "property": "pair of antisites", "of": {"defect": "Ba and Ca on each other's sites", "charge": 0}, "method": {"name": "r²SCAN supercell, relaxed in a fixed cell", "program": "dft", "known_error": "It wasn't checked against measurement; in our tests larger cells changed it by up to 0.52 eV, and may change it by more where the two atoms aren't neighbours or leave their sites."}, "notes": ["Two nearby atoms of unlike elements, from among Ba, Ca and Mo, were exchanged in a supercell of 60 atoms that repeats every 10.3 Å, and all atoms were relaxed in the fixed cell.", "Only the neutral defect was calculated, though in a crystal with a gap a charged one may cost less.", "The remaining notes are on the crystal's structure and ground state.", "The gap in r²SCAN is typically 20 to 30% too narrow, by our tests."], "values": {"energy_to_exchange_two_nearby_atoms_eV": 2.89}, "structure": {"cell": {"a": 8.391}, "sites": [["Ba", "8c", 0.25, 0.25, 0.25], ["Ca", "4a", 0, 0, 0], ["Mo", "4b", 0.5, 0.5, 0.5], ["O", "24e", 0.2712, 0, 0]], "relaxed_in": "r²SCAN", "starting_structure": "a measured one from the Crystallography Open Database"}, "ground_state": {"method": "r²SCAN", "program": "dft", "energy_above_hull_meV_per_atom": 0, "magnetic_order": "none"}, "notes_on_the_results": {"notes": ["The cheapest pair is Ba–Ca (3.63 Å), whose exchange takes 2.89 eV.", "The mean distance to the atoms that were nearest to each site goes from 2.97 to 3.05 Å with Ca on Ba's site (12 O, which end at 2.41 to 4.03 Å) and from 2.28 to 2.54 Å with Ba on Ca's site (6 O, which end at 2.42 to 2.66 Å). Those atoms are each site's nearest before the swap, and needn't be so afterwards. The distances that shorten by 0.4 Å or more, to under 3.6 Å, are 1 Ba–O from 2.97 to 2.57 Å, 1 Ca–Mo from 3.63 to 3.11 Å, 5 Ca–O from 2.97 to 2.45 Å, 1 Ca–O from 2.97 to 2.51 Å, 1 Ba–O from 4.61 to 3.57 Å, 3 O–O from 4.21 to 3.43 Å and 1 more, which may include new bonds. In all, 6 O move by 0.6 to 0.8 Å.", "The crystal's gap in r²SCAN is 2.50 eV, and the swap leaves no level deep in it, and no free electrons or holes.", "The swap is set against the supercell relaxed without it, which lies 0.10 eV under the undistorted crystal. One Ba lies 5.9 Å away, about as far as the supercell reaches, yet its bond to one O, which is 4.6 Å from the defect, goes from 2.90 to 2.70 Å. So the distortion may be that of the defect and its copies together, and a lone one's may differ. A learned potential (PET-OMat) gave DFT its first guess. It finds the crystal itself ready to distort, as DFT does, so it didn't look for other minima, and one may be lower. Further pairs were relaxed only with that potential, which puts Ca–Mo (4.20 Å) and Ba–Mo (3.63 Å) higher, though it can misrank them."]}, "run_times": {"this_property": ["The learned potential PET-OMat, relaxations of a supercell with an antisite pair (60 atoms, 3 defect positions): 94 s on 16 vCPUs (AMD EPYC).", "r²SCAN relaxation in a fixed cell, 2 runs (60 atoms, 8 k-points): 24 s (5 steps) and 31 s (7 steps) on 16 vCPUs (AMD EPYC).", "r²SCAN single point, 4 runs (60 atoms): from 24 s (8 k-points, spin-polarised) to 37 s (3×3×3 k-mesh) on 16 vCPUs (AMD EPYC), summing to 1.9 min.", "r²SCAN single point, 2 runs (10 atoms): 9 s (48 k-points) and 12 s (162 k-points) on 4 vCPUs (AMD EPYC).", "Together these used 71 vCPU-minutes.", "Its runs, timed or not, include those on the perfect crystal."]}}